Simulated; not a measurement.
{"formula": "SrPd4B", "space_group": "Pnma", "property": "orbital make-up of the electronic states", "method": {"name": "r²SCAN, with Löwdin's projections of the states", "program": "our DFT code", "known_error": "In our tests on 61 crystals, our DFT code and VASP agreed within 0.05 eV on a centre and 1 point on a share nine times in ten, but another choice of orbitals often changes a share by 10 to 60% of itself, and typically moves a centre by 0.1 eV, or by 0.3 for an early metal's d and 0.7 for a metal's p."}, "notes": ["Our DFT code projects the states on free atoms' orbitals, made orthogonal by Löwdin's method, and our own script averages over energy, so counts and shares are approximate.", "A shell's centre is the mean energy of the middle 80% of its filled states, over all its element's atoms, and its marks are the means around their 10% and 90% points. Its count includes its share of the bonds, so a formally empty shell has one too.", "Energies are from the Fermi level, and states are counted down to −12 eV, or −17 for B 2p. A shell may have gaps between its marks, so its centre is a mean and needn't be a level. Weight in a distant band can pull a mark far out, and the centre too.", "Densities of states are of both spins, and are converged to about 5%, except beside narrow peaks and in dips. Those at the Fermi level are averaged over about 0.1 eV, so beside a steep edge they take in its tail.", "The rest of the states lies in shells that aren't named, such as most elements' outer s, or in no orbital, as between the atoms. Most metals' empty p shells aren't projected on, so their neighbours' counts and shares take in part of that weight.", "The empty d shell of Sr is projected on for the shares, and not for the counts.", "The d shell of Sr is wide enough to take in part of the neighbours' states, so its weight at the Fermi level can be too high."], "values": {"filled_shells": {"Pd 4d": {"electrons_per_atom": 9.3, "centre_eV": -3.0, "lower_mark_eV": -5.0, "upper_mark_eV": -1.3}, "B 2p": {"electrons_per_atom": 2.3, "centre_eV": -4.55, "lower_mark_eV": -6.0, "upper_mark_eV": -1.1}}, "states_at_the_fermi_level_per_eV_per_atom": 0.27, "mean_states_per_eV_per_atom_in_ranges_from_the_fermi_level": {"−1.5 to 0 eV": 0.68, "−0.3 to 0 eV": 0.27, "0 to 0.3 eV": 0.25, "0 to 1.5 eV": 0.33}, "shares_at_the_fermi_level_percent": {"Pd 4d": 39, "B 2p": 18, "Sr 4d": 12, "the rest": 32}, "states_at_the_fermi_level_per_eV_per_atom_of_its_element": {"Sr 4d": 0.2, "Pd 4d": 0.16, "B 2p": 0.29}}, "structure": {"cell": {"a": 6.091, "b": 5.53, "c": 11.9}, "sites": [["Sr", "4c", 0.1899, 0.25, 0.1607], ["Pd", "4c", 0.113, 0.25, 0.7336], ["Pd", "4c", 0.4381, 0.25, 0.5586], ["Pd", "8d", 0.1646, 0.5028, 0.4147], ["B", "4c", 0.099, 0.25, 0.5526]], "relaxed_in": "r²SCAN", "starting_structure": "a calculated one from the Materials Project"}, "ground_state": {"method": "r²SCAN", "program": "our DFT code", "energy_above_hull_meV_per_atom": 0, "magnetic_order": "none"}, "notes_on_the_results": {"notes": ["Within 1.5 eV of the Fermi level the density of states, per eV and atom and averaged over about 0.1 eV, is highest (1.33) at the lower end of that range. Within 1.5 eV of the Fermi level it is lowest (0.24) at +0.20 eV."]}, "run_times": {"this_property": ["Our DFT code, r²SCAN single point with density of states, 2 runs (24 atoms, 126 k-points, 792-point k-mesh for the density of states): 1.7 to 1.9 min each on 16 vCPUs (AMD EPYC).", "Of these, the runs added for the analysis of the shells (methods run: r²SCAN) used 27 vCPU-minutes.", "Of these, the runs added for the analysis of the Fermi level (methods run: r²SCAN) used 31 vCPU-minutes.", "A calculation may also rest on runs that weren't added for it."]}}